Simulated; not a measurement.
{"formula": "Zr3NiBi", "space_group": "P2_1/m", "property": "Bader charges", "method": {"name": "r²SCAN, with Bader's analysis of the density", "program": "our DFT code", "known_error": "In our tests on over 100 crystals, our DFT code's and VASP's mean charges of an element differed by 0.01 e in the median, and by about 0.3 e at most, in perchlorates, where our DFT code's match a calculation with all the electrons."}, "notes": ["Sites are numbered by element in the order of the structure's list, and are given only where an element's atoms differ by 0.05 e or more.", "A Bader charge is not an oxidation state: in a salt it's usually smaller, and in an alloy it also counts how the atoms share the space.", "Our own script averages the atoms' charges, and gives any maximum of the density on a bond between two like atoms of a non-metal or metalloid to those atoms.", "Electrons between the atoms, as in an electride, count as an atom's unless the density has a maximum there.", "The values leave out spin–orbit coupling."], "structure": {"cell": {"a": 7.591, "b": 4.029, "c": 7.796, "beta": 116.66}, "sites": [["Zr", "2e", 0.0388, 0.25, 0.2173], ["Zr", "2e", 0.3207, 0.25, 0.9095], ["Zr", "2e", 0.6782, 0.25, 0.4136], ["Ni", "2e", 0.076, 0.25, 0.5778], ["Bi", "2e", 0.671, 0.25, 0.8022]], "relaxed_in": "r²SCAN", "starting_structure": "a calculated one from the Alexandria database"}, "values": {"mean_charges_e": {"Zr": 1.05, "Ni": -1.51, "Bi": -1.65}, "charges_of_unlike_sites_e": {"Zr1": 1.17, "Zr2": 0.74, "Zr3": 1.25}, "mean_basin_volumes_Å3": {"Zr": 18.1, "Ni": 18.5, "Bi": 33.7}}, "ground_state": {"method": "r²SCAN", "program": "our DFT code", "energy_above_hull_meV_per_atom": 54, "magnetic_order": "none"}, "run_times": {"this_property": ["Our DFT code, r²SCAN single point with Bader charges (10 atoms, 440 k-points): 24 s on 16 vCPUs (AMD EPYC)."]}}